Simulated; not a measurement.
{"formula": "SrPtO3", "space_group": "Cmcm", "property": "Seebeck coefficient against doping and temperature", "of": {"carriers": "electrons"}, "method": {"name": "Boltzmann equation at a constant relaxation time, on HSE06's bands with spin–orbit coupling, as our own script fitted them to its levels and r²SCAN's", "program": "The DFT code and BoltzTraP2 26.3.1", "known_error": "In our only tests with gaps over 1 eV in r²SCAN, on three oxides and TiCoSb, whose gaps reach 2.2 eV, it fell short of all 14 measured coefficients, typically by a third."}, "notes": ["BoltzTraP2 interpolated the bands from 376 k-points that symmetry leaves distinct, and misses further points near the edges by about 1 meV.", "Each mass is that of one parabolic band with as many electrons and the same conductivity or Seebeck coefficient.", "The values without an axis are for grains of all orientations side by side.", "While one sign of carrier conducts, the coefficient depends on how the relaxation time changes with energy, and not on its length. The second set of values has scattering in proportion to the density of states, which in doped crystals missed measurements by more, nearly always falling short, and sometimes had the wrong sign.", "Doping only moves the Fermi level in the static crystal's bands, which is crude at 10²¹ per cm³. Phonon drag and polarons are left out, and whether the crystal can be so doped or so heated isn't calculated.", "The remaining notes are on the crystal's structure and ground state.", "In our tests on compounds of Rh, Ir, Pd, Pt or Au with oxygen or a halogen, the gap in r²SCAN was typically 30 to 50% narrower than HSE06's, which may itself be too wide."], "caution": "Some of these results are doubtful; see the notes after them.", "structure": {"cell": {"a": 3.206, "b": 10.28, "c": 7.56}, "sites": [["Sr", "4c", 0, 0.2483, 0.25], ["Pt", "4a", 0, 0, 0], ["O", "4c", 0, 0.9275, 0.25], ["O", "8f", 0, 0.3786, 0.5436]], "relaxed_in": "r²SCAN", "starting_structure": "a calculated one from the Open Quantum Materials Database"}, "values": {"net_doping_per_cm3": [1e+18, 1e+19, 1e+20, 1e+21], "seebeck_coefficient_microvolt_per_K": {"300 K": [-707, -509, -314, -139], "600 K": [-800, -602, -404, -214], "900 K": [-846, -648, -450, -254]}, "seebeck_coefficient_with_scattering_by_density_of_states_microvolt_per_K": {"300 K": [-634, -437, -245, -84], "600 K": [-740, -542, -345, -163], "900 K": [-805, -607, -410, -221]}, "seebeck_coefficient_by_axis_microvolt_per_K": {"a": {"300 K": [-710, -512, -315, -134], "600 K": [-789, -591, -393, -200], "900 K": [-833, -635, -437, -241]}, "b": {"300 K": [-706, -508, -311, -131], "600 K": [-784, -586, -388, -195], "900 K": [-824, -625, -427, -230]}, "c": {"300 K": [-705, -507, -315, -158], "600 K": [-832, -634, -436, -249], "900 K": [-878, -680, -482, -286]}}, "conductivity_over_relaxation_time_1e18_per_ohm_m_s": {"300 K": [0.019, 0.19, 1.9, 18], "600 K": [0.016, 0.16, 1.6, 15], "900 K": [0.014, 0.14, 1.4, 13]}, "conductivity_over_relaxation_time_by_axis_1e18_per_ohm_m_s": {"a": {"300 K": [0.024, 0.24, 2.4, 23], "600 K": [0.019, 0.19, 1.9, 18], "900 K": [0.016, 0.16, 1.6, 15]}, "b": {"300 K": [0.019, 0.19, 1.9, 17], "600 K": [0.014, 0.14, 1.4, 13], "900 K": [0.011, 0.11, 1.1, 10]}, "c": {"300 K": [0.015, 0.15, 1.4, 13], "600 K": [0.014, 0.14, 1.4, 14], "900 K": [0.014, 0.14, 1.4, 14]}}, "fermi_level_above_the_conduction_band_bottom_eV": {"300 K": [-0.14, -0.08, -0.02, 0.06], "600 K": [-0.35, -0.23, -0.11, 0.02], "900 K": [-0.58, -0.41, -0.23, -0.04]}, "conductivity_mass_in_electron_masses": {"300 K": [1.5, 1.5, 1.5, 1.6], "600 K": [1.8, 1.8, 1.8, 1.9], "900 K": [2.1, 2.1, 2.1, 2.2]}, "seebeck_mass_in_electron_masses": {"300 K": [5.2, 5.2, 5.3, 5.5], "600 K": [5.4, 5.4, 5.4, 5.4], "900 K": [5.1, 5.1, 5.1, 5.0]}, "highest_power_factor_over_relaxation_time_1e10_W_per_m_K2_s": {"300 K": 34, "600 K": 68, "900 K": 84}, "doping_at_that_power_factor_per_cm3": {"300 K": 1e+21, "600 K": 1e+21, "900 K": 1e+21}, "seebeck_coefficient_at_that_power_factor_microvolt_per_K": {"300 K": -141, "600 K": -214, "900 K": -254}, "gap_of_these_bands_eV": 2.86}, "ground_state": {"method": "r²SCAN", "program": "dft", "energy_above_hull_meV_per_atom": 0, "magnetic_order": "none"}, "notes_on_the_results": {"notes": ["The bands are r²SCAN's, corrected by a fit to HSE06's own levels at 56 k-points. Near the edges the fit misses a point that is left out of it by about 9 meV, on average.", "The bands have a gap of 2.86 eV, against a gap of 1.45 eV in r²SCAN with spin–orbit coupling.", "Within 0.3 eV of their bottom, the conduction bands have minima at the zone-boundary point k = (0, 1, 0) (one valley), at a point near k = (0.35, 1, 0.25) (2 valleys, 0.01 eV higher), at a point near k = (0.37, 1, 0) (2 valleys, 0.06 eV higher) and at a point near k = (0.31, 0.99, 0) (2 valleys, 0.26 eV higher). Here k is in the reciprocal axes of the conventional cell. Valleys with a barrier of under 15 meV between them count as one.", "The highest power factor is sought among the dopings of 10¹⁷ to 10²¹ per cm³ that give the coefficient the carriers' own sign, and leave the Fermi level within 0.5 eV of the gap. At 600 and 900 K it is still rising at one of those limits."]}, "run_times": {"this_property": ["r²SCAN+SOC single point with band energies, 5 runs (10 atoms, 80 k-points): from 12 s (bands at 12 k-points) to 23 s (bands at 126 k-points) on 16 vCPUs (AMD EPYC), summing to 83 s.", "r²SCAN+SOC single point with band energies, 2 runs (10 atoms, 80 k-points, bands at 4 k-points): 11 to 17 s each on 4 vCPUs (AMD EPYC).", "Gaussian-process model of a hybrid's correction to the bands, 4 runs: 1 to 2 s each on 4 vCPUs (Intel Xeon), summing to 5 s.", "HSE06+SOC single point with band energies, 3 runs (10 atoms, 45 k-points, light settings): from 35 s (bands at 13 k-points) to 45 s (bands at 18 k-points) on 16 vCPUs (AMD EPYC), summing to 1.9 min.", "BoltzTraP2, band interpolation and Boltzmann transport (10 atoms, 7 bands, 376 irreducible k-points): 6 s on 4 vCPUs (Intel Xeon).", "BoltzTraP2, band interpolation and search for valleys (10 atoms, 7 bands, 376 irreducible k-points): 3 s on 4 vCPUs (Intel Xeon).", "Together these used 56 vCPU-minutes."]}}